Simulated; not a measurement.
{"formula": "La2O2S", "space_group": "P-3m1", "property": "relaxed structure and ground state", "method": {"name": "r²SCAN", "program": "ABINIT 10.8.3", "in_general": "The crystal is relaxed with density functional theory in ABINIT, a plane-wave PAW code, using r²SCAN, a meta-GGA functional, with spin. DFT starts from a learned potential's guess (PET-MAD or PET-OMat) where that lies near the starting structure, and from the starting structure too where the guess goes far. A few collinear magnetic orders are tried wherever a moment survives, and the relaxation keeps the starting symmetry unless such an order lowers it. All this is at 0 K, for perfectly ordered crystals, without zero-point energy, spin–orbit coupling, a Hubbard U or long-range dispersion forces. ABINIT's PAW files are the JTH set, which was made with PBE.", "caveats": ["With this program's PAW files, the formation energies of some oxides, nitrides and fluorides lay 0.04 to 0.07 eV per atom from another program's in tests."]}, "structure": {"cell": {"a": 4.068, "c": 6.973}, "sites": [["La", "2d", "1/3", "2/3", 0.2803], ["O", "2d", "1/3", "2/3", 0.6281], ["S", "1a", 0, 0, 0]], "relaxed_in": "r²SCAN", "starting_structure": "a measured one from the Crystallography Open Database", "before_relaxation": {"space_group": "P-3m1", "cell": {"a": 4.049, "c": 6.939}, "sites": [["La", "2d", "1/3", "2/3", 0.2793], ["O", "2d", "1/3", "2/3", 0.6287], ["S", "1a", 0, 0, 0]]}}, "values": {"volume_Å3_per_atom": 19.99, "density_g_per_cm3": 5.68, "formation_energy_eV_per_atom": -3.437, "band_gap_eV": 3.38, "least_direct_gap_eV": 3.59, "magnetic_order": "none"}, "measured": ["Measured at an unlisted temperature: a = 4.049 Å and c = 6.939 Å (Morosin, Acta Crystallographica B 29, 2647, 1973; COD 2106402). The relaxed volume is 1.4% larger. In the measured cell, the relaxed fractional coordinates put every atom within 0.01 Å of its measured place."], "notes_on_the_results": {"notes": ["Relaxed La₂O₂S: space group P-3m1, 5 atoms in the primitive cell, 19.99 Å³ per atom, 5.68 g/cm³", "Neighbours: La has 4 O (1 at 2.42 and 3 at 2.43 Å) and 3 S at 3.06 Å. O has 4 La (1 at 2.42 and 3 at 2.43 Å). S has 6 La at 3.06 Å. The shortest La–La distance is 3.86 Å.", "Formation energy: −3.437 eV per atom, from double hcp La (space group P6_3/mmc), O₂ molecules and orthorhombic S₈ (space group Fddd).", "Magnetism: no moments survive from a start with parallel spins.", "Band gap (r²SCAN): 3.38 eV, indirect, from A to K. The least direct gap is 3.59 eV, at Γ."]}, "run_times": {"this_calculation": ["ABINIT, r²SCAN single point, 2 runs (5 atoms): 59 s (243 k-points) and 74 s (75 k-points, spin-polarised, light settings) on 16 vCPUs (AMD EPYC).", "The learned potential PET-OMat, finite-difference Hessian to precondition DFT's relaxation (5 atoms): 10 s on 4 vCPUs (AMD EPYC).", "ABINIT, r²SCAN relaxation (5 atoms, 75 k-points, 2 steps): 97 s on 16 vCPUs (AMD EPYC).", "ABINIT, r²SCAN single point with band energies (5 atoms, 144 k-points, bands at 105 k-points): 2.0 min on 16 vCPUs (AMD EPYC).", "Together these used 93 vCPU-minutes."]}}